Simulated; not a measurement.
{"formula": "SiC", "space_group": "P6_3mc", "property": "pair of antisites", "of": {"defect": "C and Si on each other's sites", "charge": 0}, "method": {"name": "r²SCAN supercell, relaxed in a fixed cell", "program": "our DFT code", "known_error": "It wasn't checked against measurement; in seven tests a larger cell changed it by up to 0.34 eV, and may change it by more where the two atoms aren't neighbours or leave their sites."}, "notes": ["Two nearby atoms of unlike elements, from among C and Si, were exchanged in a supercell of 96 atoms that repeats every 10.1 Å, and all atoms were relaxed in the fixed cell.", "Only the neutral defect was calculated, though in a crystal with a gap a charged one may cost less.", "An element's sites are numbered in the order in which the structure lists them.", "The remaining notes are on the crystal's structure and ground state.", "A crystal with this formula and space group has been made, but this one began from another, predicted structure, and needn't have the same arrangement of atoms.", "The gap in r²SCAN is typically 20 to 30% too narrow, by our tests."], "caution": "The crystal's structure or ground state is in some doubt; see the notes after the results.", "structure": {"cell": {"a": 3.078, "c": 10.076}, "sites": [["Si", "2a", 0, 0, 0], ["Si", "2b", "1/3", "2/3", 0.25], ["C", "2a", 0, 0, 0.1874], ["C", "2b", "1/3", "2/3", 0.4381]], "relaxed_in": "r²SCAN", "starting_structure": "a calculated one from the Alexandria database"}, "values": {"energy_to_exchange_two_nearby_atoms_eV": 5.93}, "ground_state": {"method": "r²SCAN", "program": "our DFT code", "energy_above_hull_meV_per_atom": 0, "magnetic_order": "none"}, "notes_on_the_results": {"notes": ["The cheapest pair is C2–Si1 (1.88 Å), whose exchange takes 5.93 eV.", "The mean distance to the atoms that were nearest to each site goes from 1.89 to 2.11 Å with Si on C2's site and from 1.88 to 1.70 Å with C on Si1's site.", "The crystal's gap in r²SCAN is 2.60 eV, and the swap leaves no level deep in it, and no free electrons or holes. Its filled levels lie up to about 0.2 eV above the valence band.", "A learned potential (PET-OMat) gave DFT its first guesses, and found no other low minimum by pushing the atoms around this pair, leaving aside any in which it goes back. Also relaxed: C1–Si2 (1.89 Å), 0.05 eV higher; C1–Si1 (1.89 Å), 0.11 eV higher; C2–Si2 (1.89 Å), 0.23 eV higher. The relaxation kept any symmetry that the pair has, which may be all that stops its atoms from going back.", "The remaining notes are on the crystal's structure and ground state.", "Another structure of this formula is level with the crystal within the error of its estimate. The estimate rests on a stored DFT result in VASP's r²SCAN, shifted by a fit to the scale of our DFT code's r²SCAN. Only the shift depends on a structure that a learned potential relaxed."]}, "run_times": {"this_property": ["The learned potential PET-OMat, relaxations of a supercell with an antisite pair (96 atoms, 4 defect positions): 39 s on 16 vCPUs (AMD EPYC).", "Our DFT code, r²SCAN relaxation in a fixed cell, 5 runs (96 atoms, 2×2×2 k-mesh): from 56 s to 2.6 min (both of those: 7 steps) on 16 vCPUs (Intel Xeon), summing to 8.9 min.", "Our DFT code, r²SCAN single point, 11 runs (96 atoms): from 35 s (3×3×3 k-mesh) to 1.7 min (2×2×2 k-mesh, spin-polarised) on 16 vCPUs, summing to 12 min.", "Our DFT code, r²SCAN single point, 2 runs (8 atoms): 2 s (96 k-points) and 3 s (324 k-points) on 4 vCPUs (Intel Xeon).", "Together these used 5.6 vCPU-hours.", "Its runs, timed or not, include those on the perfect crystal."]}}